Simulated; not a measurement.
{"formula": "Zn2GeTe4", "space_group": "I-42m", "property": "Pockels effect", "method": {"name": "r²SCAN perturbation theory for χ⁽²⁾, the Raman tensors and the Born charges, and r²SCAN+rVV10 finite displacements for the vibrations at Γ, in a clamped cell at 0 K and at low optical frequency", "program": "The DFT code, with our own scripts for combining those by Veithen, Gonze and Ghosez's formula", "known_error": "In our tests on three crystals whose gaps in r²SCAN are under 1.5 eV, CdSe's r was 0.9 times the measured one, GaAs's 1.4 times, and CuCl's had the wrong sign."}, "notes": ["r is in Voigt's notation, with x, y and z along a, b and c. Symmetry gives the entries that aren't listed, and all change sign in the inverted crystal.", "Each largest value is over all polarisations of the light and directions of the field. The field's sense, which isn't given, is the one that makes r positive, and its parts' signs follow that.", "A field E changes the refractive index n by −n³rE/2.", "The values leave out spin–orbit coupling.", "The remaining notes are on the crystal's structure and ground state.", "Without spin–orbit coupling, a narrow gap in r²SCAN+rVV10 of a compound of Sb, Te, Hg or Tl can be too wide as well as too narrow.", "With spin–orbit coupling a gap in r²SCAN+rVV10 is usually too narrow, so it needn't be nearer the real one than the gap without."], "values": {"largest_r_pm_per_V": 8.07, "largest_n3r_pm_per_V": 238, "largest_n3r_over_the_permittivity_along_the_field_pm_per_V": 20.4, "of_the_largest_r": {"light_polarised": "at θ = 54° from z and φ = 45° from x", "field": "at θ = 56° from z and φ = 45° from x", "electrons_part_pm_per_V": 8.21, "ions_part_pm_per_V": -0.13, "clamped_permittivity_along_the_field": 11.7, "vibrations_that_give_most": [{"frequency_cm-1": 101, "part_pm_per_V": 0.23, "kinetic_energy": "82% on Te and 18% on Ge"}, {"frequency_cm-1": 206, "part_pm_per_V": -0.22, "kinetic_energy": "72% on Ge and 23% on Te"}, {"frequency_cm-1": 58, "part_pm_per_V": 0.21, "kinetic_energy": "73% on Te and 23% on Zn"}]}, "r_pm_per_V": {"r41": 7.04, "r63": 6.88}, "electrons_parts_pm_per_V": {"r41": 7.0, "r63": 7.33}, "ions_parts_pm_per_V": {"r41": 0.04, "r63": -0.45}, "refractive_indices_for_light_polarised": {"across c": 3.066, "along c": 3.138}}, "structure": {"cell": {"a": 6.056, "c": 11.534}, "sites": [["Zn", "4d", 0, 0.5, 0.25], ["Ge", "2a", 0, 0, 0], ["Te", "8i", 0.2398, 0.2398, 0.3828]], "relaxed_in": "r²SCAN+rVV10", "starting_structure": "a calculated one, made by putting other elements into a structure from the Materials Project or the Crystallography Open Database and relaxing it with the learned potential PET-OMat"}, "ground_state": {"method": "r²SCAN+rVV10", "program": "dft", "energy_above_hull_meV_per_atom": 17, "magnetic_order": "none"}, "notes_on_the_results": {"notes": ["The electrons' response keeps r²SCAN's own gap, which is about 0.7 eV on its k-mesh, though a mesh can miss the band edges. The cell is clamped, as above its acoustic resonances, so the part that a piezoelectric strain adds is left out.", "The product n³r is largest for about the same light and field as r.", "The ratio of n³r to the clamped permittivity along the field is largest for about the same light and field as r."]}, "run_times": {"this_property": ["r²SCAN DFPT Raman tensors and χ⁽²⁾ with their ground state (7 atoms, 4×4×4 k-mesh, 9×9×9 k-mesh for the density and further k-points of its own for the field's response): 5.9 min on 16 vCPUs (Intel Xeon).", "r²SCAN+rVV10 finite-difference Γ-point phonons with their ground state (7 atoms, 5×5×5 k-mesh): 71 s on 4 vCPUs (AMD EPYC 9R45).", "r²SCAN DFPT permittivity and Born charges with their ground state (7 atoms, 5×5×5 k-mesh, 7×7×7 k-mesh for the density and further k-points of its own for the field's response): 37 s on 16 vCPUs (AMD EPYC).", "Together these used 1.8 vCPU-hours."]}}